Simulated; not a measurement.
{"material": "amorphous La₀.₇Ta₀.₃O₁.₅₄N₀.₁₇ on GaN", "family": "amorphous insulators on GaN and silicon carbide", "design": {"channel": "GaN", "host": "La", "guest": "Ta", "share": 0.3, "nitrogen": 0.1}, "what": "one periodic stack of amorphous La₀.₇Ta₀.₃O₁.₅₄N₀.₁₇ and GaN(0001), with two interfaces", "formula": "Ga120La26Ta11H18N127O65", "method": "Quenched from the melt with the learned potential PET-MAD, and partly relaxed in r²SCAN with the channel's inner planes held. The barriers use this stack's line-up, HSE06 edges for the channel, and dielectric-dependent PBE0 edges for the vibrating glass. The channel is two mirrored halves, whose backs are capped with hydrogen and face each other across a gap.", "check_against_measurements": {"summary": "Barriers for holes were compared with 18 photoemission values from three groups, mostly of simple oxides on GaN. A change of insulator within one group's values was 0.63 eV off, against 1.03 eV for predicting no change, but among the metal oxides alone it was hardly better than predicting no change. Barriers for electrons failed the same check (1.6 eV off, no better than no change), and oxynitrides, the interface's own dipole and the other properties are unchecked.", "properties": {"barrier for holes": {"bar": "missed, with an error in a change of 0.63 eV, where 0.5 was allowed and predicting no change gives 1.03", "least_change_taken_as_resolved": "0.65 eV"}}, "failed": {"barrier for electrons": "an error in a change of 1.63 eV, against a bar of 0.50 and 1.60 for predicting no change"}}, "known_limit": "Against 12 measured cases on GaN and SiC, ten of this method's conduction edges were within about 0.8 eV, as often high as low. MgO's was about 3 eV too low, and that of an oxide of Al and Ti 1.5 eV too high. So a change in the barrier for electrons between insulators was no better than predicting none.", "caveats": ["By our own rule, a cell is partly crystallised if its cations' strongest Bragg peak is over half a perfect crystal's. Glassy ones have 0.15 to 0.4 of it, and some lie between.", "The hybrid's gaps of these glasses can miss those of real films by about 2 eV either way. Silica's is 9.9 eV against a measured 8.9 (Afanas'ev and Stesmans, 2000), and MgO's barriers on GaN are 2.3 eV for holes and 0.1 for electrons, against a measured 1.2 and 2.8 (Supardan and colleagues, 2019)."], "against_photoemission": "This very pair wasn't compared. In the check's La₂O₃ on GaN, the barrier for holes is 0.97 eV below one group's measured value. Nitrogen moves the valence edge, and this design may miss by another amount.", "quench_ps": 13.8, "partly_crystallised": false, "strongest_bragg_peak_of_the_cations": 0.326, "barriers_ev": {"electrons": 1.175, "holes": 0.727}, "r2scan_gap_at_one_k_point_ev": 1.916, "largest_force_left_ev_angstrom": 0.117, "structure_from_learned_potential": {"lattice_angstrom": [[9.567, 5.524, 0.0], [-9.567, 5.524, 0.0], [0.0, 0.0, 47.124]], "sites_fractional": [["Ga", 0.0044, 0.5005, 0.5956], ["Ga", 0.1668, 0.8344, 0.5949], ["Ga", 0.9947, 0.9948, 0.5976], ["Ga", 0.1693, 0.3314, 0.5937], ["Ga", 0.3387, 0.6648, 0.595], ["Ga", 0.3292, 0.1625, 0.5962], ["Ga", 0.5064, 0.5002, 0.5938], ["Ga", 0.6693, 0.83, 0.5956], ["Ga", 0.494, 0.9954, 0.5956], ["Ga", 0.6698, 0.3286, 0.5968], ["Ga", 0.8375, 0.6648, 0.593], ["Ga", 0.8391, 0.1679, 0.5945], ["N", 0.1714, 0.6676, 0.5827], ["N", 0.3326, 0.0002, 0.5813], ["N", 0.1631, 0.1622, 0.5824], ["N", 0.3365, 0.4981, 0.5812], ["N", 0.5023, 0.8319, 0.5821], ["N", 0.501, 0.3284, 0.5832], ["N", 0.6708, 0.6661, 0.581], ["N", 0.8337, 0.9982, 0.5817], ["N", 0.6662, 0.1615, 0.5825], ["N", 0.8351, 0.4952, 0.5814], ["N", 0.0012, 0.8335, 0.5812], ["N", 0.005, 0.3357, 0.5815], ["Ga", 0.1672, 0.6669, 0.5406], ["Ga", 0.3334, 0.0002, 0.5401], ["Ga", 0.1659, 0.1652, 0.5406], ["Ga", 0.3337, 0.5, 0.5398], ["Ga", 0.5007, 0.8335, 0.5405], ["Ga", 0.5002, 0.332, 0.5408], ["Ga", 0.6673, 0.6671, 0.5398], ["Ga", 0.8338, 0.9995, 0.5405], ["Ga", 0.6664, 0.1659, 0.5407], ["Ga", 0.8333, 0.4988, 0.5402], ["Ga", 0.0005, 0.8342, 0.5401], ["Ga", 0.0005, 0.3339, 0.54], ["N", 0.0, 0.5, 0.5267], ["N", 0.1667, 0.8333, 0.5267], ["N", 0.0, 0.0, 0.5267], ["N", 0.1667, 0.3333, 0.5267], ["N", 0.3333, 0.6667, 0.5267], ["N", 0.3333, 0.1667, 0.5267], ["N", 0.5, 0.5, 0.5267], ["N", 0.6667, 0.8333, 0.5267], ["N", 0.5, 0.0, 0.5267], ["N", 0.6667, 0.3333, 0.5267], ["N", 0.8333, 0.6667, 0.5267], ["N", 0.8333, 0.1667, 0.5267], ["Ga", 0.0, 0.5, 0.4852], ["Ga", 0.1667, 0.8333, 0.4852], ["Ga", 0.0, 0.0, 0.4852], ["Ga", 0.1667, 0.3333, 0.4852], ["Ga", 0.3333, 0.6667, 0.4852], ["Ga", 0.3333, 0.1667, 0.4852], ["Ga", 0.5, 0.5, 0.4852], ["Ga", 0.6667, 0.8333, 0.4852], ["Ga", 0.5, 0.0, 0.4852], ["Ga", 0.6667, 0.3333, 0.4852], ["Ga", 0.8333, 0.6667, 0.4852], ["Ga", 0.8333, 0.1667, 0.4852], ["N", 0.1667, 0.6667, 0.4716], ["N", 0.3333, 1.0, 0.4716], ["N", 0.1667, 0.1667, 0.4716], ["N", 0.3333, 0.5, 0.4716], ["N", 0.5, 0.8333, 0.4716], ["N", 0.5, 0.3333, 0.4716], ["N", 0.6667, 0.6667, 0.4716], ["N", 0.8333, 1.0, 0.4716], ["N", 0.6667, 0.1667, 0.4716], ["N", 0.8333, 0.5, 0.4716], ["N", 0.0, 0.8333, 0.4716], ["N", 1.0, 0.3333, 0.4716], ["Ga", 0.1667, 0.6667, 0.4301], ["Ga", 0.3333, 1.0, 0.4301], ["Ga", 0.1667, 0.1667, 0.4301], ["Ga", 0.3333, 0.5, 0.4301], ["Ga", 0.5, 0.8333, 0.4301], ["Ga", 0.5, 0.3333, 0.4301], ["Ga", 0.6667, 0.6667, 0.4301], ["Ga", 0.8333, 1.0, 0.4301], ["Ga", 0.6667, 0.1667, 0.4301], ["Ga", 0.8333, 0.5, 0.4301], ["Ga", 0.0, 0.8333, 0.4301], ["Ga", 1.0, 0.3333, 0.4301], ["N", 0.0, 0.5, 0.4165], ["N", 0.1667, 0.8333, 0.4165], ["N", 0.0, 0.0, 0.4165], ["N", 0.1667, 0.3333, 0.4165], ["N", 0.3333, 0.6667, 0.4165], ["N", 0.3333, 0.1667, 0.4165], ["N", 0.5, 0.5, 0.4165], ["N", 0.6667, 0.8333, 0.4165], ["N", 0.5, 0.0, 0.4165], ["N", 0.6667, 0.3333, 0.4165], ["N", 0.8333, 0.6667, 0.4165], ["N", 0.8333, 0.1667, 0.4165], ["Ga", 0.0, 0.5, 0.3749], ["Ga", 0.1667, 0.8333, 0.3749], ["Ga", 0.0, 0.0, 0.3749], ["Ga", 0.1667, 0.3333, 0.3749], ["Ga", 0.3333, 0.6667, 0.3749], ["Ga", 0.3333, 0.1667, 0.3749], ["Ga", 0.5, 0.5, 0.3749], ["Ga", 0.6667, 0.8333, 0.3749], ["Ga", 0.5, 0.0, 0.3749], ["Ga", 0.6667, 0.3333, 0.3749], ["Ga", 0.8333, 0.6667, 0.3749], ["Ga", 0.8333, 0.1667, 0.3749], ["N", 0.1667, 0.6667, 0.3614], ["N", 0.3333, 1.0, 0.3614], ["N", 0.1667, 0.1667, 0.3614], ["N", 0.3333, 0.5, 0.3614], ["N", 0.5, 0.8333, 0.3614], ["N", 0.5, 0.3333, 0.3614], ["N", 0.6667, 0.6667, 0.3614], ["N", 0.8333, 1.0, 0.3614], ["N", 0.6667, 0.1667, 0.3614], ["N", 0.8333, 0.5, 0.3614], ["N", 0.0, 0.8333, 0.3614], ["N", 1.0, 0.3333, 0.3614], ["H", 0.3333, 1.0, 0.3397], ["H", 0.1667, 0.1667, 0.3397], ["H", 0.3333, 0.5, 0.3397], ["H", 0.5, 0.8333, 0.3397], ["H", 0.6667, 0.6667, 0.3397], ["H", 0.6667, 0.1667, 0.3397], ["H", 0.8333, 0.5, 0.3397], ["H", 0.0, 0.8333, 0.3397], ["H", 1.0, 0.3333, 0.3397], ["Ga", 0.0101, 0.5028, 0.9987], ["Ga", 0.1732, 0.8336, 0.0001], ["Ga", 0.9984, 0.9972, 0.0084], ["Ga", 0.1557, 0.323, 0.9994], ["Ga", 0.3345, 0.6668, 0.9987], ["Ga", 0.3345, 0.1657, 0.0096], ["Ga", 0.4844, 0.4888, 0.9963], ["Ga", 0.6667, 0.8371, 0.9979], ["Ga", 0.5018, 0.0106, 0.0002], ["Ga", 0.6638, 0.334, 0.0005], ["Ga", 0.8353, 0.663, 0.9982], ["Ga", 0.8311, 0.1768, 0.9976], ["N", 0.1709, 0.6684, 0.0139], ["N", 0.3331, 0.9994, 0.0158], ["N", 0.1659, 0.1641, 0.0151], ["N", 0.3243, 0.4941, 0.0128], ["N", 0.5014, 0.8383, 0.0123], ["N", 0.4981, 0.3354, 0.0149], ["N", 0.6626, 0.6632, 0.0102], ["N", 0.8342, 0.0055, 0.0122], ["N", 0.6679, 0.1708, 0.0144], ["N", 0.8379, 0.5003, 0.0127], ["N", 0.001, 0.8308, 0.0133], ["N", 0.9973, 0.3321, 0.0139], ["Ga", 0.1673, 0.6656, 0.055], ["Ga", 0.3336, 0.9976, 0.0568], ["Ga", 0.1667, 0.1687, 0.0574], ["Ga", 0.3326, 0.4997, 0.0542], ["Ga", 0.4996, 0.8334, 0.0543], ["Ga", 0.5028, 0.3367, 0.0563], ["Ga", 0.6658, 0.6658, 0.0534], ["Ga", 0.8303, 0.001, 0.0553], ["Ga", 0.6672, 0.1674, 0.0552], ["Ga", 0.8349, 0.5001, 0.0544], ["Ga", 1.0, 0.8301, 0.0558], ["Ga", 0.9992, 0.3335, 0.0548], ["N", 0.0, 0.5, 0.0687], ["N", 0.1667, 0.8333, 0.0687], ["N", 0.0, 0.0, 0.0687], ["N", 0.1667, 0.3333, 0.0687], ["N", 0.3333, 0.6667, 0.0687], ["N", 0.3333, 0.1667, 0.0687], ["N", 0.5, 0.5, 0.0687], ["N", 0.6667, 0.8333, 0.0687], ["N", 0.5, 0.0, 0.0687], ["N", 0.6667, 0.3333, 0.0687], ["N", 0.8333, 0.6667, 0.0687], ["N", 0.8333, 0.1667, 0.0687], ["Ga", 0.0, 0.5, 0.1102], ["Ga", 0.1667, 0.8333, 0.1102], ["Ga", 0.0, 0.0, 0.1102], ["Ga", 0.1667, 0.3333, 0.1102], ["Ga", 0.3333, 0.6667, 0.1102], ["Ga", 0.3333, 0.1667, 0.1102], ["Ga", 0.5, 0.5, 0.1102], ["Ga", 0.6667, 0.8333, 0.1102], ["Ga", 0.5, 0.0, 0.1102], ["Ga", 0.6667, 0.3333, 0.1102], ["Ga", 0.8333, 0.6667, 0.1102], ["Ga", 0.8333, 0.1667, 0.1102], ["N", 0.1667, 0.6667, 0.1238], ["N", 0.3333, 1.0, 0.1238], ["N", 0.1667, 0.1667, 0.1238], ["N", 0.3333, 0.5, 0.1238], ["N", 0.5, 0.8333, 0.1238], ["N", 0.5, 0.3333, 0.1238], ["N", 0.6667, 0.6667, 0.1238], ["N", 0.8333, 1.0, 0.1238], ["N", 0.6667, 0.1667, 0.1238], ["N", 0.8333, 0.5, 0.1238], ["N", 0.0, 0.8333, 0.1238], ["N", 1.0, 0.3333, 0.1238], ["Ga", 0.1667, 0.6667, 0.1653], ["Ga", 0.3333, 1.0, 0.1653], ["Ga", 0.1667, 0.1667, 0.1653], ["Ga", 0.3333, 0.5, 0.1653], ["Ga", 0.5, 0.8333, 0.1653], ["Ga", 0.5, 0.3333, 0.1653], ["Ga", 0.6667, 0.6667, 0.1653], ["Ga", 0.8333, 1.0, 0.1653], ["Ga", 0.6667, 0.1667, 0.1653], ["Ga", 0.8333, 0.5, 0.1653], ["Ga", 0.0, 0.8333, 0.1653], ["Ga", 1.0, 0.3333, 0.1653], ["N", 0.0, 0.5, 0.1789], ["N", 0.1667, 0.8333, 0.1789], ["N", 0.0, 0.0, 0.1789], ["N", 0.1667, 0.3333, 0.1789], ["N", 0.3333, 0.6667, 0.1789], ["N", 0.3333, 0.1667, 0.1789], ["N", 0.5, 0.5, 0.1789], ["N", 0.6667, 0.8333, 0.1789], ["N", 0.5, 0.0, 0.1789], ["N", 0.6667, 0.3333, 0.1789], ["N", 0.8333, 0.6667, 0.1789], ["N", 0.8333, 0.1667, 0.1789], ["Ga", 0.0, 0.5, 0.2205], ["Ga", 0.1667, 0.8333, 0.2205], ["Ga", 0.0, 0.0, 0.2205], ["Ga", 0.1667, 0.3333, 0.2205], ["Ga", 0.3333, 0.6667, 0.2205], ["Ga", 0.3333, 0.1667, 0.2205], ["Ga", 0.5, 0.5, 0.2205], ["Ga", 0.6667, 0.8333, 0.2205], ["Ga", 0.5, 0.0, 0.2205], ["Ga", 0.6667, 0.3333, 0.2205], ["Ga", 0.8333, 0.6667, 0.2205], ["Ga", 0.8333, 0.1667, 0.2205], ["N", 0.1667, 0.6667, 0.234], ["N", 0.3333, 1.0, 0.234], ["N", 0.1667, 0.1667, 0.234], ["N", 0.3333, 0.5, 0.234], ["N", 0.5, 0.8333, 0.234], ["N", 0.5, 0.3333, 0.234], ["N", 0.6667, 0.6667, 0.234], ["N", 0.8333, 1.0, 0.234], ["N", 0.6667, 0.1667, 0.234], ["N", 0.8333, 0.5, 0.234], ["N", 0.0, 0.8333, 0.234], ["N", 1.0, 0.3333, 0.234], ["H", 0.3333, 1.0, 0.2557], ["H", 0.1667, 0.1667, 0.2557], ["H", 0.3333, 0.5, 0.2557], ["H", 0.5, 0.8333, 0.2557], ["H", 0.6667, 0.6667, 0.2557], ["H", 0.6667, 0.1667, 0.2557], ["H", 0.8333, 0.5, 0.2557], ["H", 0.0, 0.8333, 0.2557], ["H", 1.0, 0.3333, 0.2557], ["La", 0.8992, 0.0678, 0.9346], ["O", 0.9057, 0.447, 0.6881], ["O", 0.7439, 0.1359, 0.8206], ["Ta", 0.8534, 0.1437, 0.7338], ["O", 0.6687, 0.4206, 0.774], ["La", 0.7989, 0.7672, 0.6679], ["O", 0.8194, 0.1912, 0.9586], ["O", 0.5718, 0.682, 0.8872], ["O", 0.019, 0.2694, 0.8122], ["La", 0.2865, 0.7814, 0.6659], ["O", 0.8478, 0.3597, 0.8836], ["O", 0.6461, 0.4478, 0.9112], ["Ta", 0.4492, 0.2552, 0.836], ["O", 0.982, 0.6218, 0.8992], ["O", 0.2784, 0.1285, 0.7466], ["O", 0.6463, 0.3064, 0.8366], ["O", 0.9962, 0.0111, 0.8191], ["O", 0.5347, 0.4647, 0.8376], ["O", 0.2473, 0.5069, 0.6859], ["O", 0.3216, 0.35, 0.8989], ["O", 0.7053, 0.9343, 0.7383], ["Ta", 0.1414, 0.9874, 0.6568], ["O", 0.0063, 0.5044, 0.6355], ["O", 0.1089, 0.259, 0.9624], ["La", 0.1634, 0.9143, 0.7237], ["O", 0.2058, 0.8504, 0.9626], ["O", 0.0364, 0.3001, 0.7242], ["O", 0.1411, 0.4536, 0.8839], ["O", 0.7098, 0.9096, 0.8405], ["O", 0.8644, 0.179, 0.6332], ["La", 0.5244, 0.5374, 0.7863], ["La", 0.2315, 0.4535, 0.9356], ["La", 0.0046, 0.3216, 0.6683], ["N", 0.443, 0.4514, 0.9572], ["La", 0.3557, 0.5122, 0.859], ["O", 0.1407, 0.9053, 0.8513], ["Ta", 0.0288, 0.5333, 0.871], ["O", 0.4854, 0.9545, 0.7592], ["O", 0.4968, 0.0498, 0.9627], ["La", 0.6514, 0.6422, 0.9382], ["N", 0.9887, 0.9716, 0.6375], ["La", 0.9566, 0.7807, 0.8175], ["O", 0.1937, 0.3493, 0.6345], ["La", 0.7883, 0.4952, 0.727], ["O", 0.7282, 0.535, 0.6804], ["O", 0.3512, 0.6499, 0.6351], ["La", 0.6606, 0.1386, 0.8668], ["O", 0.6692, 0.966, 0.8999], ["La", 0.4922, 0.2383, 0.6694], ["N", 0.7245, 0.7655, 0.7871], ["La", 0.438, 0.2701, 0.9325], ["O", 0.3027, 0.1433, 0.6359], ["La", 0.8351, 0.4093, 0.9363], ["O", 0.954, 0.0696, 0.7554], ["N", 0.9406, 0.5521, 0.8372], ["O", 0.4517, 0.6765, 0.75], ["O", 0.1375, 0.0891, 0.6918], ["La", 0.158, 0.1288, 0.8768], ["La", 0.2573, 0.2882, 0.7177], ["Ta", 0.2986, 0.8989, 0.8639], ["La", 0.5143, 0.1845, 0.7585], ["O", 0.0339, 0.8166, 0.6824], ["O", 0.7897, 0.7253, 0.7259], ["La", 0.1765, 0.5287, 0.7451], ["La", 0.5503, 0.8647, 0.8046], ["O", 0.3854, 0.1636, 0.8012], ["O", 0.0027, 0.8603, 0.7674], ["O", 0.644, 0.3476, 0.9627], ["O", 0.3587, 0.6704, 0.9595], ["O", 0.8076, 0.1301, 0.6954], ["Ta", 0.7362, 0.8527, 0.8782], ["O", 0.7697, 0.2231, 0.754], ["N", 0.4017, 0.1294, 0.867], ["O", 0.5728, 0.2953, 0.7168], ["O", 0.2836, 0.761, 0.7232], ["N", 0.6923, 0.3289, 0.6375], ["O", 0.4605, 0.9362, 0.8427], ["O", 0.8413, 0.8494, 0.9103], ["Ta", 0.8354, 0.4938, 0.6535], ["O", 0.1187, 0.0579, 0.9226], ["Ta", 0.3499, 0.4874, 0.6534], ["O", 0.2186, 0.6995, 0.86], ["La", 0.7306, 0.5205, 0.8672], ["O", 0.8215, 0.7577, 0.8566], ["O", 0.516, 0.8432, 0.6911], ["La", 0.1705, 0.1798, 0.7891], ["O", 0.3265, 0.9974, 0.6859], ["O", 0.679, 0.8286, 0.6349], ["O", 0.9876, 0.5231, 0.7614], ["O", 0.509, 0.5135, 0.633], ["La", 0.8479, 0.375, 0.8005], ["La", 0.4707, 0.8812, 0.9364], ["O", 0.4719, 0.9782, 0.6348], ["Ta", 0.8962, 0.0997, 0.8319], ["O", 0.8494, 0.6516, 0.6322], ["La", 0.6665, 0.008, 0.6552], ["O", 0.6862, 0.8625, 0.9588], ["O", 0.8581, 0.6721, 0.9589], ["O", 0.1729, 0.8498, 0.634], ["O", 0.0398, 0.5006, 0.9602], ["N", 0.9214, 0.1034, 0.8713], ["O", 0.2772, 0.2764, 0.8363], ["La", 0.0656, 0.8262, 0.9286], ["O", 0.3072, 0.8942, 0.9033], ["Ta", 0.8322, 0.8538, 0.7556], ["Ta", 0.4829, 0.8328, 0.7306], ["O", 0.4275, 0.6365, 0.815], ["O", 0.2862, 0.3932, 0.7639], ["O", 0.4029, 0.3888, 0.6805]]}, "structure_after_r2scan": {"lattice_angstrom": [[9.567, 5.524, 0.0], [-9.567, 5.524, 0.0], [0.0, 0.0, 47.124]], "sites_fractional": [["Ga", 0.0039, 0.5018, 0.5957], ["Ga", 0.167, 0.8358, 0.5949], ["Ga", 0.9956, 0.9957, 0.5977], ["Ga", 0.1689, 0.3329, 0.5939], ["Ga", 0.339, 0.6672, 0.595], ["Ga", 0.3294, 0.1639, 0.5962], ["Ga", 0.505, 0.5005, 0.5942], ["Ga", 0.6697, 0.8312, 0.596], ["Ga", 0.4938, 0.9971, 0.5955], ["Ga", 0.6697, 0.3296, 0.5972], ["Ga", 0.8374, 0.6662, 0.593], ["Ga", 0.8391, 0.1686, 0.5948], ["N", 0.1711, 0.6687, 0.5826], ["N", 0.3326, 0.0017, 0.5811], ["N", 0.1638, 0.1642, 0.5823], ["N", 0.3361, 0.4996, 0.5812], ["N", 0.5032, 0.8336, 0.582], ["N", 0.501, 0.3297, 0.583], ["N", 0.67, 0.6666, 0.5813], ["N", 0.834, 0.9991, 0.5818], ["N", 0.6668, 0.1632, 0.5825], ["N", 0.8349, 0.4964, 0.5814], ["N", 0.0014, 0.834, 0.581], ["N", 0.0046, 0.3368, 0.5816], ["Ga", 0.1672, 0.6671, 0.5407], ["Ga", 0.3335, 0.0005, 0.5402], ["Ga", 0.1658, 0.1655, 0.5407], ["Ga", 0.3336, 0.5001, 0.54], ["Ga", 0.501, 0.8338, 0.5406], ["Ga", 0.5002, 0.3321, 0.541], ["Ga", 0.6671, 0.6672, 0.5401], ["Ga", 0.8338, 0.9996, 0.5407], ["Ga", 0.6665, 0.1662, 0.5409], ["Ga", 0.8333, 0.4989, 0.5403], ["Ga", 0.0006, 0.8343, 0.5402], ["Ga", 0.0005, 0.334, 0.5402], ["N", 0.0, 0.5, 0.5267], ["N", 0.1667, 0.8333, 0.5267], ["N", 0.0, 0.0, 0.5267], ["N", 0.1667, 0.3333, 0.5267], ["N", 0.3333, 0.6667, 0.5267], ["N", 0.3333, 0.1667, 0.5267], ["N", 0.5, 0.5, 0.5267], ["N", 0.6667, 0.8333, 0.5267], ["N", 0.5, 0.0, 0.5267], ["N", 0.6667, 0.3333, 0.5267], ["N", 0.8333, 0.6667, 0.5267], ["N", 0.8333, 0.1667, 0.5267], ["Ga", 0.0, 0.5, 0.4852], ["Ga", 0.1667, 0.8333, 0.4852], ["Ga", 0.0, 0.0, 0.4852], ["Ga", 0.1667, 0.3333, 0.4852], ["Ga", 0.3333, 0.6667, 0.4852], ["Ga", 0.3333, 0.1667, 0.4852], ["Ga", 0.5, 0.5, 0.4852], ["Ga", 0.6667, 0.8333, 0.4852], ["Ga", 0.5, 0.0, 0.4852], ["Ga", 0.6667, 0.3333, 0.4852], ["Ga", 0.8333, 0.6667, 0.4852], ["Ga", 0.8333, 0.1667, 0.4852], ["N", 0.1667, 0.6667, 0.4716], ["N", 0.3333, 1.0, 0.4716], ["N", 0.1667, 0.1667, 0.4716], ["N", 0.3333, 0.5, 0.4716], ["N", 0.5, 0.8333, 0.4716], ["N", 0.5, 0.3333, 0.4716], ["N", 0.6667, 0.6667, 0.4716], ["N", 0.8333, 1.0, 0.4716], ["N", 0.6667, 0.1667, 0.4716], ["N", 0.8333, 0.5, 0.4716], ["N", 0.0, 0.8333, 0.4716], ["N", 1.0, 0.3333, 0.4716], ["Ga", 0.1667, 0.6667, 0.4301], ["Ga", 0.3333, 1.0, 0.4301], ["Ga", 0.1667, 0.1667, 0.4301], ["Ga", 0.3333, 0.5, 0.4301], ["Ga", 0.5, 0.8333, 0.4301], ["Ga", 0.5, 0.3333, 0.4301], ["Ga", 0.6667, 0.6667, 0.4301], ["Ga", 0.8333, 1.0, 0.4301], ["Ga", 0.6667, 0.1667, 0.4301], ["Ga", 0.8333, 0.5, 0.4301], ["Ga", 0.0, 0.8333, 0.4301], ["Ga", 1.0, 0.3333, 0.4301], ["N", 0.0, 0.5, 0.4165], ["N", 0.1667, 0.8333, 0.4165], ["N", 0.0, 0.0, 0.4165], ["N", 0.1667, 0.3333, 0.4165], ["N", 0.3333, 0.6667, 0.4165], ["N", 0.3333, 0.1667, 0.4165], ["N", 0.5, 0.5, 0.4165], ["N", 0.6667, 0.8333, 0.4165], ["N", 0.5, 0.0, 0.4165], ["N", 0.6667, 0.3333, 0.4165], ["N", 0.8333, 0.6667, 0.4165], ["N", 0.8333, 0.1667, 0.4165], ["Ga", 0.0, 0.5, 0.3749], ["Ga", 0.1667, 0.8333, 0.3749], ["Ga", 0.0, 0.0, 0.3749], ["Ga", 0.1667, 0.3333, 0.3749], ["Ga", 0.3333, 0.6667, 0.3749], ["Ga", 0.3333, 0.1667, 0.3749], ["Ga", 0.5, 0.5, 0.3749], ["Ga", 0.6667, 0.8333, 0.3749], ["Ga", 0.5, 0.0, 0.3749], ["Ga", 0.6667, 0.3333, 0.3749], ["Ga", 0.8333, 0.6667, 0.3749], ["Ga", 0.8333, 0.1667, 0.3749], ["N", 0.1667, 0.6667, 0.3614], ["N", 0.3333, 1.0, 0.3614], ["N", 0.1667, 0.1667, 0.3614], ["N", 0.3333, 0.5, 0.3614], ["N", 0.5, 0.8333, 0.3614], ["N", 0.5, 0.3333, 0.3614], ["N", 0.6667, 0.6667, 0.3614], ["N", 0.8333, 1.0, 0.3614], ["N", 0.6667, 0.1667, 0.3614], ["N", 0.8333, 0.5, 0.3614], ["N", 0.0, 0.8333, 0.3614], ["N", 1.0, 0.3333, 0.3614], ["H", 0.3333, 1.0, 0.3397], ["H", 0.1667, 0.1667, 0.3397], ["H", 0.3333, 0.5, 0.3397], ["H", 0.5, 0.8333, 0.3397], ["H", 0.6667, 0.6667, 0.3397], ["H", 0.6667, 0.1667, 0.3397], ["H", 0.8333, 0.5, 0.3397], ["H", 0.0, 0.8333, 0.3397], ["H", 1.0, 0.3333, 0.3397], ["Ga", 0.0084, 0.5034, 0.9984], ["Ga", 0.1712, 0.8342, 0.9998], ["Ga", 0.998, 0.9995, 0.0073], ["Ga", 0.1547, 0.3242, 0.9992], ["Ga", 0.3336, 0.6669, 0.9985], ["Ga", 0.3343, 0.1661, 0.0085], ["Ga", 0.4816, 0.4872, 0.9965], ["Ga", 0.6655, 0.8389, 0.9979], ["Ga", 0.501, 0.0103, 1.0], ["Ga", 0.6621, 0.3331, 0.9999], ["Ga", 0.8327, 0.6634, 0.9979], ["Ga", 0.8309, 0.1787, 0.9972], ["N", 0.17, 0.6691, 0.0137], ["N", 0.3321, 0.9998, 0.0157], ["N", 0.1661, 0.1653, 0.015], ["N", 0.3228, 0.4947, 0.013], ["N", 0.4999, 0.8382, 0.0125], ["N", 0.4978, 0.3353, 0.015], ["N", 0.661, 0.6641, 0.0104], ["N", 0.8335, 0.007, 0.0123], ["N", 0.6669, 0.1709, 0.0144], ["N", 0.836, 0.5006, 0.0125], ["N", 0.9987, 0.8318, 0.0132], ["N", 0.9966, 0.3336, 0.014], ["Ga", 0.1672, 0.6657, 0.0546], ["Ga", 0.3336, 0.9979, 0.0565], ["Ga", 0.1667, 0.1686, 0.057], ["Ga", 0.3322, 0.4998, 0.0542], ["Ga", 0.4993, 0.8335, 0.0541], ["Ga", 0.5026, 0.3365, 0.056], ["Ga", 0.6654, 0.6658, 0.0531], ["Ga", 0.8305, 0.0013, 0.055], ["Ga", 0.6672, 0.1675, 0.0549], ["Ga", 0.8347, 0.5, 0.054], ["Ga", 0.9996, 0.8305, 0.0554], ["Ga", 0.9989, 0.3336, 0.0546], ["N", 0.0, 0.5, 0.0687], ["N", 0.1667, 0.8333, 0.0687], ["N", 0.0, 0.0, 0.0687], ["N", 0.1667, 0.3333, 0.0687], ["N", 0.3333, 0.6667, 0.0687], ["N", 0.3333, 0.1667, 0.0687], ["N", 0.5, 0.5, 0.0687], ["N", 0.6667, 0.8333, 0.0687], ["N", 0.5, 0.0, 0.0687], ["N", 0.6667, 0.3333, 0.0687], ["N", 0.8333, 0.6667, 0.0687], ["N", 0.8333, 0.1667, 0.0687], ["Ga", 0.0, 0.5, 0.1102], ["Ga", 0.1667, 0.8333, 0.1102], ["Ga", 0.0, 0.0, 0.1102], ["Ga", 0.1667, 0.3333, 0.1102], ["Ga", 0.3333, 0.6667, 0.1102], ["Ga", 0.3333, 0.1667, 0.1102], ["Ga", 0.5, 0.5, 0.1102], ["Ga", 0.6667, 0.8333, 0.1102], ["Ga", 0.5, 0.0, 0.1102], ["Ga", 0.6667, 0.3333, 0.1102], ["Ga", 0.8333, 0.6667, 0.1102], ["Ga", 0.8333, 0.1667, 0.1102], ["N", 0.1667, 0.6667, 0.1238], ["N", 0.3333, 1.0, 0.1238], ["N", 0.1667, 0.1667, 0.1238], ["N", 0.3333, 0.5, 0.1238], ["N", 0.5, 0.8333, 0.1238], ["N", 0.5, 0.3333, 0.1238], ["N", 0.6667, 0.6667, 0.1238], ["N", 0.8333, 1.0, 0.1238], ["N", 0.6667, 0.1667, 0.1238], ["N", 0.8333, 0.5, 0.1238], ["N", 0.0, 0.8333, 0.1238], ["N", 1.0, 0.3333, 0.1238], ["Ga", 0.1667, 0.6667, 0.1653], ["Ga", 0.3333, 1.0, 0.1653], ["Ga", 0.1667, 0.1667, 0.1653], ["Ga", 0.3333, 0.5, 0.1653], ["Ga", 0.5, 0.8333, 0.1653], ["Ga", 0.5, 0.3333, 0.1653], ["Ga", 0.6667, 0.6667, 0.1653], ["Ga", 0.8333, 1.0, 0.1653], ["Ga", 0.6667, 0.1667, 0.1653], ["Ga", 0.8333, 0.5, 0.1653], ["Ga", 0.0, 0.8333, 0.1653], ["Ga", 1.0, 0.3333, 0.1653], ["N", 0.0, 0.5, 0.1789], ["N", 0.1667, 0.8333, 0.1789], ["N", 0.0, 0.0, 0.1789], ["N", 0.1667, 0.3333, 0.1789], ["N", 0.3333, 0.6667, 0.1789], ["N", 0.3333, 0.1667, 0.1789], ["N", 0.5, 0.5, 0.1789], ["N", 0.6667, 0.8333, 0.1789], ["N", 0.5, 0.0, 0.1789], ["N", 0.6667, 0.3333, 0.1789], ["N", 0.8333, 0.6667, 0.1789], ["N", 0.8333, 0.1667, 0.1789], ["Ga", 0.0, 0.5, 0.2205], ["Ga", 0.1667, 0.8333, 0.2205], ["Ga", 0.0, 0.0, 0.2205], ["Ga", 0.1667, 0.3333, 0.2205], ["Ga", 0.3333, 0.6667, 0.2205], ["Ga", 0.3333, 0.1667, 0.2205], ["Ga", 0.5, 0.5, 0.2205], ["Ga", 0.6667, 0.8333, 0.2205], ["Ga", 0.5, 0.0, 0.2205], ["Ga", 0.6667, 0.3333, 0.2205], ["Ga", 0.8333, 0.6667, 0.2205], ["Ga", 0.8333, 0.1667, 0.2205], ["N", 0.1667, 0.6667, 0.234], ["N", 0.3333, 1.0, 0.234], ["N", 0.1667, 0.1667, 0.234], ["N", 0.3333, 0.5, 0.234], ["N", 0.5, 0.8333, 0.234], ["N", 0.5, 0.3333, 0.234], ["N", 0.6667, 0.6667, 0.234], ["N", 0.8333, 1.0, 0.234], ["N", 0.6667, 0.1667, 0.234], ["N", 0.8333, 0.5, 0.234], ["N", 0.0, 0.8333, 0.234], ["N", 1.0, 0.3333, 0.234], ["H", 0.3333, 1.0, 0.2557], ["H", 0.1667, 0.1667, 0.2557], ["H", 0.3333, 0.5, 0.2557], ["H", 0.5, 0.8333, 0.2557], ["H", 0.6667, 0.6667, 0.2557], ["H", 0.6667, 0.1667, 0.2557], ["H", 0.8333, 0.5, 0.2557], ["H", 0.0, 0.8333, 0.2557], ["H", 1.0, 0.3333, 0.2557], ["La", 0.884, 0.07, 0.932], ["O", 0.9035, 0.4541, 0.6883], ["O", 0.7391, 0.1448, 0.8189], ["Ta", 0.8481, 0.1517, 0.7336], ["O", 0.6647, 0.4304, 0.7736], ["La", 0.807, 0.7776, 0.6684], ["O", 0.8175, 0.198, 0.9587], ["O", 0.5445, 0.6802, 0.8885], ["O", 0.016, 0.2853, 0.8129], ["La", 0.2824, 0.7835, 0.667], ["O", 0.8361, 0.3675, 0.8836], ["O", 0.6371, 0.4536, 0.9117], ["Ta", 0.4403, 0.2582, 0.8362], ["O", 0.9703, 0.6301, 0.8986], ["O", 0.2711, 0.1258, 0.7464], ["O", 0.6369, 0.3087, 0.8355], ["O", 0.9929, 0.0239, 0.823], ["O", 0.5234, 0.4659, 0.838], ["O", 0.2399, 0.5175, 0.6851], ["O", 0.3094, 0.3499, 0.8993], ["O", 0.7034, 0.9416, 0.7391], ["Ta", 0.1467, 0.9921, 0.6571], ["O", 0.0028, 0.5069, 0.6355], ["O", 0.1043, 0.2602, 0.9627], ["La", 0.15, 0.9097, 0.7245], ["O", 0.1972, 0.8558, 0.9625], ["O", 0.0326, 0.3054, 0.7238], ["O", 0.1341, 0.4662, 0.8854], ["O", 0.704, 0.93, 0.8429], ["O", 0.8616, 0.1793, 0.6334], ["La", 0.5172, 0.5417, 0.7866], ["La", 0.2226, 0.4513, 0.9351], ["La", 0.0001, 0.3267, 0.6687], ["N", 0.4366, 0.4472, 0.9578], ["La", 0.3392, 0.5111, 0.858], ["O", 0.1301, 0.9099, 0.8532], ["Ta", 0.0216, 0.5431, 0.8709], ["O", 0.484, 0.9637, 0.7599], ["O", 0.4926, 0.0459, 0.9626], ["La", 0.6394, 0.6433, 0.9385], ["N", 0.9938, 0.9746, 0.6372], ["La", 0.9456, 0.7891, 0.8182], ["O", 0.1895, 0.3549, 0.6345], ["La", 0.7858, 0.5014, 0.7276], ["O", 0.7256, 0.5413, 0.6804], ["O", 0.3518, 0.6564, 0.6348], ["La", 0.654, 0.1408, 0.866], ["O", 0.6566, 0.9677, 0.9003], ["La", 0.493, 0.2535, 0.6699], ["N", 0.7229, 0.7751, 0.7873], ["La", 0.4307, 0.2706, 0.9307], ["O", 0.3039, 0.1484, 0.6358], ["La", 0.8304, 0.4189, 0.9357], ["O", 0.95, 0.083, 0.7567], ["N", 0.9329, 0.5606, 0.8368], ["O", 0.4482, 0.6847, 0.7515], ["O", 0.1234, 0.0817, 0.6921], ["La", 0.1436, 0.1265, 0.8759], ["La", 0.2474, 0.2825, 0.7182], ["Ta", 0.2915, 0.906, 0.8643], ["La", 0.5084, 0.1915, 0.7589], ["O", 0.0396, 0.8134, 0.6814], ["O", 0.8145, 0.7484, 0.7258], ["La", 0.1733, 0.5337, 0.7445], ["La", 0.5498, 0.8739, 0.8047], ["O", 0.3768, 0.1674, 0.8014], ["O", 0.0077, 0.8853, 0.7703], ["O", 0.6378, 0.3425, 0.9623], ["O", 0.3563, 0.6691, 0.9596], ["O", 0.8042, 0.1322, 0.6951], ["Ta", 0.7097, 0.8427, 0.8782], ["O", 0.765, 0.2363, 0.7525], ["N", 0.397, 0.1365, 0.8682], ["O", 0.565, 0.3041, 0.7173], ["O", 0.2796, 0.768, 0.7238], ["N", 0.6898, 0.3339, 0.6377], ["O", 0.4499, 0.9409, 0.8421], ["O", 0.8231, 0.845, 0.909], ["Ta", 0.8333, 0.4988, 0.6537], ["O", 0.0993, 0.0557, 0.9223], ["Ta", 0.3447, 0.4932, 0.6536], ["O", 0.2093, 0.7058, 0.8596], ["La", 0.7204, 0.5177, 0.8669], ["O", 0.7919, 0.7528, 0.8553], ["O", 0.5137, 0.8503, 0.6921], ["La", 0.1619, 0.1779, 0.7894], ["O", 0.3231, 0.006, 0.6856], ["O", 0.6793, 0.8297, 0.6352], ["O", 0.9865, 0.535, 0.7602], ["O", 0.4994, 0.5061, 0.6332], ["La", 0.8443, 0.3836, 0.8], ["La", 0.4585, 0.8782, 0.9355], ["O", 0.4717, 0.9815, 0.6344], ["Ta", 0.8947, 0.1181, 0.8333], ["O", 0.8493, 0.6557, 0.6321], ["La", 0.6621, 0.0091, 0.6553], ["O", 0.6833, 0.8657, 0.9592], ["O", 0.85, 0.671, 0.9587], ["O", 0.176, 0.8539, 0.6337], ["O", 0.0352, 0.5045, 0.96], ["N", 0.9211, 0.1335, 0.8727], ["O", 0.2679, 0.2784, 0.8365], ["La", 0.0544, 0.8299, 0.9285], ["O", 0.2983, 0.8984, 0.9037], ["Ta", 0.8337, 0.8684, 0.7562], ["Ta", 0.4788, 0.8398, 0.7315], ["O", 0.426, 0.6454, 0.816], ["O", 0.283, 0.3942, 0.764], ["O", 0.3932, 0.395, 0.6815]]}, "definitions": "The barrier for holes is the channel's valence edge less the insulator's, and that for electrons is the insulator's conduction edge less the channel's. By our own rule, the glass's valence edge passes over one filled level for every 20 anions, which in oxides usually puts it 0.2 to 0.7 eV under the highest, and with nitrogen can put it further. Its conduction edge passes over up to as many empty levels that are spread over fewer than ten atoms.", "run_times": ["r²SCAN and HSE06 on the channel's crystal (4 atoms): 11 s on 16 vCPUs (Intel Xeon).", "melt, quench and vibrations of the glass with PET-MAD, 6 runs (92 atoms): 1,870 to 2,048 s each on 4 vCPUs (AMD EPYC).", "r²SCAN relaxation of the glass in the DFT code, 6 runs (92 atoms): 279 to 1,117 s each on 16 vCPUs (AMD EPYC, Intel Xeon).", "levels of the glass in the DFT code, once with HSE06 and twice with dielectric-dependent PBE0, 6 runs (92 atoms): 365 to 892 s each on 16 vCPUs (Intel Xeon).", "melt and quench of the insulator on the channel with PET-MAD, 10 runs (277 atoms): 1,135 to 2,462 s each on 16 vCPUs (AMD EPYC).", "r²SCAN relaxation of the stack in the DFT code, 10 runs (367 atoms): 418 to 1,374 s each on 16 vCPUs (AMD EPYC, Intel Xeon)."]}